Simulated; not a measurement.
{"film": "amorphous In–Zn oxide (In:Zn = 5:1)", "defect": "two H in an oxygen vacancy", "method": "Plane-wave PAW DFT in VASP 6.6.1, with the potentials In_d, Ga_d_GW, Zn, O and H, at 450 eV, in a periodic amorphous cell of about 72 metal atoms, made self-consistent at the one k-point (¼, ¼, ¼). Each run begins with a rough one in PBEsol, which in a charged cell gives a BRMIX warning, as it starts from neutral atoms. Every run is a single point at a structure that r²SCAN relaxed in our DFT code, in a cell that a learned potential had quenched. A defect's structure is a minimum from a search about one site. It needn't be the lowest there, nor its charge the stable one. The cell has one defect for about 100 O, and a uniform background cancels any charge. Its O are matched to the perfect film's by the least movement, which also names any vacant site, and a distance from the defect is from the nearest of that site and its H. r²SCAN and LAK are meta-GGAs, and HSE06 is a screened hybrid. A quadrupole coupling, as NMR sees it, is C_Q = eQV_zz/h, where V_zz is the largest principal value in size of the electric field gradient at the nucleus, with the atoms at rest and no spin. η is that tensor's asymmetry, from 0 to 1, and near 1 the sign of C_Q means little. Q is 2.85783 for ²H, −25.58 for ¹⁷O, 772 for ¹¹⁵In, 107 for ⁷¹Ga and 122 for ⁶⁷Zn, in mb (Pyykkö, Mol. Phys. 116, 1328, 2018), the last good to 8%. The cores are frozen, so their polarisation is left out. The atoms described are any H, any hydroxyl's O, the nearest metal to any H on metal and, where electrons are trapped, the nearby metal or pair of metals whose spheres gain most s electrons in r²SCAN. Beside an H, those must also match the metals that hold the electrons in our DFT code. If that leaves no O or no metal, the most changed one is added, which is that within 4 Å whose 1s level the defect moves most, up or down. In, Ga and Zn count as bonded to O within 2.65, 2.35 and 2.5 Å, and to H within 2.45, 2.2 and 2.25, and H to O within 1.3.", "film's_making": "The film is modelled by 7 cubic, periodic and stoichiometric cells of 174 atoms, with no surface and no hydrogen of their own. A learned potential cooled each from a melt, at 30 K/ps from 1,900 to 700 K, at no pressure. Most compositions were cooled more slowly, but those like this one then tend to crystallise. 1 more of this film's cells was dropped for beginning to crystallise. r²SCAN relaxed the cells to zero pressure, though a cube keeps a shear stress of about 1 GPa, and aged them: it put a vacancy (neutral, and +2) or a proton at each O, or a hydride beside each metal atom, relaxed, undid that and relaxed again, and kept any form that was over 0.04 eV lower with no O–O or metal–metal bond. A wider search can still find lower ones. A sputtered or ALD film isn't made so, and its structure may differ.", "known_errors": "Against PySCF's r²SCAN with all electrons in 11 small molecules, the gradients at In, Ga and Zn were on average 10 to 12% too small with the usual potentials, and 2 to 4% with semicore ones, which free the next s and p shells. With either they were about 4% too small at O, and 3% too large at H. In four cells of amorphous InGaZnO₄, semicore potentials raised In's by 10%, Ga's by 9% and Zn's by 4%. No value here is corrected for that. In five defects' cells with the usual potentials, a cutoff of 600 eV or four k-points moved an element's in r²SCAN by under 1% on average. No larger cell was tried, and no second code has repeated a film.", "lab_check": "Against seven measured couplings of Zn, Ga and O in crystalline oxides and hydroxides, r²SCAN's median miss was 20%, which misses our bar of 15%, LAK's 20% and HSE06's 18%. r²SCAN's were 20 to 26% too small at three Ga, 43% at the one Zn, and up to 17% too large at three O. With semicore potentials, which we tried afterwards, its median miss was 18%. We found none at In or H, or in a film.", "series": "Quadrupole couplings: pairs of H in oxygen vacancies in amorphous In–Zn oxide (In:Zn = 5:1)", "cell": {"name": "cell 6, site 100", "atoms_with_no_defect": "In60 Zn12 O102", "side_Å": 13.24, "film's_density_g/cm³": 6.63}, "charge": "+2", "hydrogen_is": "one H on metal and a hydroxyl", "metals_about_the_vacant_site_in_the_perfect_film": "In2Zn", "atoms_within_4_Å_of_the_defect_or_described_below,_by_their_numbers_in_this_cell,_xyz_in_Å": "the vacant site: -0.49 0.02 0.30; H 173: 0.00 0.00 0.00; H 174: -0.87 2.35 -0.10; O 168: 0.02 2.70 -0.44; O 129: -2.14 2.06 0.74; Zn 69: -0.39 -0.80 -1.36; In 8: 1.49 1.18 0.25; In 38: -2.99 0.19 0.38; In 54: -2.84 3.98 0.50; O 145: -2.22 0.06 -1.68; O 86: 0.52 1.87 2.10; In 59: -0.10 3.79 -2.24; O 156: -0.48 -2.23 1.79; In 32: 0.72 3.96 1.42; Zn 65: -1.35 1.47 2.46; O 137: 2.28 -0.32 1.69; O 77: 2.25 -1.77 -0.64; O 149: -1.86 4.78 -1.52; O 89: -2.61 -0.06 2.47; O 102: 0.62 -0.31 -2.99; O 148: -1.26 4.70 1.84; O 153: -0.53 -2.78 -1.34; O 125: -3.76 2.83 -1.40; In 9: 1.62 -2.32 1.57; O 122: -3.22 -1.87 -0.02; O 88: 3.05 0.90 -1.10; O 151: 2.54 3.18 0.62; O 159: -0.74 2.30 -3.71; In 29: -2.74 1.60 -3.10; O 93: 0.99 5.47 -0.13; In 13: -1.74 -3.40 0.47; In 47: -1.48 -1.50 3.58; In 50: 2.72 -0.84 -2.55; O 79: 1.87 2.98 -2.84; In 35: 1.68 0.77 3.48; Zn 60: 1.42 -3.43 -1.32", "nuclei": [{"nucleus": "²H of atom 173", "is": "an H on metal", "neighbours_(and_how_many_O_each_metal_has)": "Zn at 1.63 Å (3 O), In at 1.91 Å (5 O); nearest O at 2.74 and 2.79 Å", "C_Q_MHz": {"r²SCAN": 0.067, "LAK": 0.069, "HSE06": 0.069}, "η": {"r²SCAN": 0.32, "LAK": 0.32, "HSE06": 0.33}}, {"nucleus": "²H of atom 174", "is": "a hydroxyl's H", "neighbours_(and_how_many_O_each_metal_has)": "nearest O at 1.018 and 1.55 Å; its O has In at 2.10 Å (5 O), In at 2.23 Å (5 O), In at 2.36 Å (6 O)", "C_Q_MHz": {"r²SCAN": 0.153, "LAK": 0.149, "HSE06": 0.153}, "η": {"r²SCAN": 0.08, "LAK": 0.09, "HSE06": 0.08}}, {"nucleus": "¹⁷O of atom 168", "is": "a hydroxyl's O", "neighbours_(and_how_many_O_each_metal_has)": "In at 2.10 Å (5 O), In at 2.23 Å (5 O), In at 2.36 Å (6 O); H at 1.018 Å", "from_the_defect_Å": 1.02, "in_the_perfect_film": "In at 2.06 Å (5 O), In at 2.24 Å (6 O), In at 2.28 Å (6 O), In at 2.42 Å (6 O)", "moved_from_there_Å": 0.34, "in_the_perfect_film_in_r²SCAN": {"C_Q_MHz": 3.36, "η": 0.53}, "C_Q_MHz": {"r²SCAN": -3.52, "LAK": -3.8, "HSE06": 3.56}, "η": {"r²SCAN": 0.95, "LAK": 0.8, "HSE06": 0.97}}, {"nucleus": "⁶⁷Zn of atom 69", "is": "the nearest metal to an H on metal", "neighbours": "O at 1.98, 1.98 and 2.05 Å; H at 1.63 Å; nearest metal In at 3.16 Å", "from_the_defect_Å": 1.63, "in_the_perfect_film": "O at 1.90, 1.97, 2.00 and 2.11 Å; nearest metal In at 3.00 Å", "moved_from_there_Å": 0.17, "in_the_perfect_film_in_r²SCAN": {"C_Q_MHz": 22.7, "η": 0.71}, "C_Q_MHz": {"r²SCAN": 11.1, "LAK": 11.3, "HSE06": -11.4}, "η": {"r²SCAN": 0.97, "LAK": 0.99, "HSE06": 0.99}}], "other_atoms_within_4_Å": {"columns": "the atom (and its neighbours), its distance from the defect in Å, C_Q in MHz in the perfect film in r²SCAN, the same here in r²SCAN, LAK and HSE06, and η here in r²SCAN", "rows": ["O 129 (In2Zn, was In2Zn2) 1.55 -2.88 -3.87 -3.59 -4.16 0.46", "In 8 (5 O and 1 H, was 6 O) 1.91 -241 -161 -160 -169 0.59", "In 38 (5 O, was 6 O) 2.50 -191 -237 -236 -250 0.80", "In 54 (6 O) 2.62 -293 -319 -318 -337 0.48", "O 145 (In3Zn) 2.63 -1.20 0.94 0.88 0.99 0.88", "O 86 (In3Zn) 2.65 2.12 2.22 2.08 2.33 0.26", "In 59 (5 O) 2.69 333 296 294 311 0.44", "O 156 (In3, was In4) 2.70 3.64 5.70 5.36 5.97 0.24", "In 32 (6 O) 2.73 178 200 199 210 0.42", "Zn 65 (4 O) 2.74 -22.7 16.9 17.4 17.4 0.57", "O 137 (In4) 2.86 4.00 3.84 3.61 4.04 0.70", "O 77 (In3Zn) 2.93 4.19 4.80 4.52 5.03 0.47", "O 149 (In4) 2.98 -1.51 -2.39 -2.22 -2.58 0.34", "O 89 (In3Zn) 3.04 3.54 2.85 2.68 3.01 0.43", "O 102 (In3Zn) 3.07 3.80 3.76 3.47 4.01 0.38", "O 148 (In4) 3.08 2.53 2.35 2.19 2.54 0.78", "O 153 (InZn3) 3.13 -1.03 -0.41 0.39 -0.41 0.88", "O 125 (In4) 3.20 2.13 2.36 2.30 2.46 0.61", "In 9 (5 O) 3.24 -206 -172 -169 -183 0.35", "O 122 (In4, was In3) 3.33 3.77 -2.21 -2.06 -2.39 0.59", "O 88 (In4) 3.37 -4.27 -3.72 -3.53 -3.88 0.39", "O 151 (In4) 3.59 3.47 3.52 3.19 3.78 0.67", "O 159 (In4) 3.61 -2.84 -2.88 -2.79 -2.94 0.49", "In 29 (6 O) 3.61 182 -190 -187 -200 0.80", "O 93 (In3) 3.63 2.30 2.54 2.35 2.66 0.32", "In 13 (6 O) 3.64 180 167 166 175 0.37", "In 47 (5 O, was 6 O) 3.75 243 189 187 195 0.23", "In 50 (6 O) 3.82 102 -113 -112 -119 0.75", "O 79 (In4) 3.92 -1.65 -1.84 -1.75 -1.93 0.75", "In 35 (5 O) 3.93 222 -212 -210 -223 0.99", "Zn 60 (4 O) 3.94 23.7 22.9 23.4 23.2 0.91"]}, "run_times": ["r²SCAN ground state, with core levels and field gradients, in VASP, 2 runs (174 to 175 atoms): 588 to 717 s each on 16 vCPUs (AMD EPYC).", "LAK ground state, with core levels and field gradients, in VASP (175 atoms): 1,052 s on 16 vCPUs (AMD EPYC).", "HSE06 ground state, with core levels and field gradients, in VASP (175 atoms): 3,719 s on 16 vCPUs (AMD EPYC)."]}